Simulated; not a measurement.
{"formula": "SrGa2O4", "space_group": "P2_1", "property": "point defect", "of": {"defect": "interstitial H"}, "method": {"name": "DD-RSH-CAM supercell at one k-point, with the atoms held where r²SCAN left them after a search in PBEsol, and corrected for its size", "program": "VASP 6.6.1, with our DFT code for the band gap and the permittivities, and pydefect 0.10.1 for the correction", "known_error": "Hydrogen's levels were 0.13 eV from measured ones on average in eight semiconductors, though in wide gaps it came out deep where a shallow state is also seen."}, "notes": ["Charges from +1 to −1 were calculated, in a supercell of 56 atoms whose images lie 9.7 Å apart. There, at one mean-value k-point, away from Γ, VASP relaxed eleven defect structures with PBEsol, and then, with r²SCAN, the best at each charge that the defect held. A relaxation stops, often at its first step in the second functional, once it is predicted to gain under 4 meV more in the first or 8 meV in the second, and that gain is counted. One that runs out of steps may have up to 50 meV left. The size correction (after Kumagai and Oba) uses a static permittivity of 7.8 to 11.1 by axis.", "VASP then ran DD-RSH-CAM on four of the defect's structures and on the perfect cell, with the atoms held. Those are the states that were stable in r²SCAN or might become so, and the hybrid hasn't tested any other charge. The valence-band top is the perfect cell's highest level, moved by r²SCAN's step from its k-point to the true top, and the gap of 6.8 eV is DD-RSH-CAM's by our DFT code. DD-RSH-CAM's share of exact exchange falls from 100% at short range to 32% at long range, which is the inverse of the crystal's electronic permittivity, and is half way between at 0.4 Å.", "Only its likeliest places were calculated, so a lower one may have been missed. Only the nearest neighbours are listed, so longer bonds may be left out.", "In our tests on nine oxides of Zn, Cd or main-group metals, DD-RSH-CAM's gap was always wider than the measured one, by 0.7 eV on average. So this gap may be too wide, and levels may lie nearer one edge or both than is given.", "The remaining notes are on the crystal's structure and ground state.", "The gap in r²SCAN is typically 20 to 30% too narrow, by our tests."], "caution": "The crystal's structure or ground state is in some doubt; see the notes after the results.", "values": {"host_band_gap_eV": 6.79, "stable_charges": [1, -1], "transition_levels": [{"charges": "+1/-1", "above_valence_band_eV": 5.6, "below_conduction_band_eV": 1.19}]}, "structure": {"cell": {"a": 5.316, "b": 8.984, "c": 8.496, "beta": 93.77}, "sites": [["Sr", "2a", 0.1964, 0, 0.0361], ["Sr", "2a", 0.2459, 0.008, 0.49], ["Ga", "2a", 0.1927, 0.6756, 0.3242], ["Ga", "2a", 0.2239, 0.6726, 0.7159], ["Ga", "2a", 0.2694, 0.3449, 0.2024], ["Ga", "2a", 0.2942, 0.333, 0.8094], ["O", "2a", 0.0627, 0.7931, 0.852], ["O", "2a", 0.0894, 0.4841, 0.7298], ["O", "2a", 0.0961, 0.7361, 0.5201], ["O", "2a", 0.1165, 0.1568, 0.7898], ["O", "2a", 0.3419, 0.4925, 0.3469], ["O", "2a", 0.3694, 0.4075, 0.0103], ["O", "2a", 0.3944, 0.8293, 0.2699], ["O", "2a", 0.4293, 0.1685, 0.2643]], "relaxed_in": "r²SCAN", "starting_structure": "a guess, made by putting other elements into another crystal's structure, and relaxing or resizing it with learned potentials"}, "ground_state": {"method": "r²SCAN", "program": "our DFT code", "energy_above_hull_meV_per_atom": 7, "magnetic_order": "none"}, "notes_on_the_results": {"notes": ["As the Fermi level rises through the gap, the defect's charge goes from +1 to −1. (+1/−1) lies 5.60 eV above the valence-band top and 1.19 eV below the conduction-band bottom. It takes more than one electron at once (negative U), and there the charge 0 lies 1.13 eV higher by a hydrogen-like estimate.", "Counting from the valence-band top, the study from r²SCAN's energies, in HSE06's gap of 4.8 eV, has (+1/−1) at 3.97 eV. That puts (+1/−1) 0.84 eV below HSE06's conduction-band bottom.", "At a charge of +1, it has 1 O at 1.02 Å. At a charge of −1, it has 1 Ga at 1.69 Å and 1 Sr at 2.37 Å.", "The remaining notes are on the crystal's structure and ground state.", "The crystal lies 7 meV per atom above another structure of this formula, one from the Materials Project in space group P2_1/c."]}, "run_times": {"this_property": ["Our DFT code, r²SCAN DFPT permittivity and Born charges with their ground state (28 atoms, 24 k-points, further k-points of its own for the field's response): 62 s on 16 vCPUs (Intel Xeon).", "Our DFT code, RPA@r²SCAN dielectric matrix at one q-point with its ground state (28 atoms, 2 k-points, 1,689 empty bands, 150 eV screening cutoff): 92 s on 16 vCPUs (Intel Xeon).", "Our DFT code, DD-RSH-CAM single point (28 atoms, 16 k-points): 4.0 min on 16 vCPUs (Intel Xeon).", "Our DFT code, r²SCAN single point (28 atoms, 24 k-points): 35 s on 4 vCPUs (Intel Xeon).", "Our DFT code, HSE06 single point (28 atoms, 16 k-points): 3.2 min on 16 vCPUs (Intel Xeon).", "Our DFT code, r²SCAN single point with band energies (28 atoms, 54 k-points, bands at 4 k-points): 11 s on 16 vCPUs (AMD EPYC).", "Our DFT code, r²SCAN DFPT Γ-point phonons, permittivity and Born charges with their ground state (28 atoms, 24 k-points, further k-points of its own for the field's response): 6.7 min on 16 vCPUs (Intel Xeon).", "pydefect, finite-size charge corrections, 16 runs: 2 to 3 s each on 4 vCPUs, summing to 36 s.", "Its runs, timed or not, include those on the perfect crystal, and the semilocal search for the defect's structures."]}}